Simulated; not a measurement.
{"formula": "Zn3O(SO4)2", "space_group": "Cmcm", "property": "refractive index and optical absorption", "method": {"name": "r²SCAN by independent particles, moved to HSE06's gap, without excitons, local fields, phonons or spin–orbit coupling", "program": "dft", "known_error": "In our tests on 54 crystals with direct gaps over 1.2 eV, it missed the refractive index measured below the gap by 3% on average, while Abbe numbers were about a quarter too high, and absorption near the edge was often only half the measured."}, "notes": ["The remaining notes are on the crystal's structure and ground state.", "The gap in r²SCAN is typically 20 to 30% too narrow, by our tests."], "structure": {"cell": {"a": 14.119, "b": 7.375, "c": 6.653}, "sites": [["Zn", "4a", 0, 0, 0], ["Zn", "8g", 0.121, 0.2591, 0.25], ["S", "8g", 0.1463, 0.6956, 0.25], ["O", "4c", 0, 0.1257, 0.25], ["O", "8g", 0.0996, 0.5176, 0.25], ["O", "8g", 0.2492, 0.6677, 0.25], ["O", "16h", 0.1158, 0.2001, 0.5702]], "relaxed_in": "r²SCAN", "starting_structure": "a calculated one from the Materials Cloud three-dimensional crystals database, as copied in the data set Massive Atomic Diversity"}, "values": {"refractive_index_at_long_wavelengths": 1.65, "electronic_permittivity": 2.72, "refractive_index_at_589_nm": 1.66, "birefringence_at_long_wavelengths": 0.003, "birefringence_at_589_nm": 0.003, "abbe_number": 70, "onset_of_direct_absorption_at_1_per_μm_eV": 6.78, "onset_above_band_gap_eV": 1.16, "onset_of_direct_absorption_at_10_per_μm_eV": 7.64, "direct_absorption_at_589_nm_per_μm": 0, "efficiency_of_an_ideal_solar_cell_0.5_μm_thick_by_direct_absorption_percent": 0.0}, "ground_state": {"method": "r²SCAN", "program": "dft", "energy_above_hull_meV_per_atom": 7, "magnetic_order": "none"}, "notes_on_the_results": {"notes": ["Every transition is moved up by 1.45 eV, which makes the least direct gap 5.62 eV, as in HSE06. That is also its band gap.", "The transition across r²SCAN's least direct gap, at Γ, is forbidden or nearly so: its Kane energy 2|p|²/m is under 0.01 eV. The first transition at that point whose mean Kane energy is 1 eV or more lies 1.44 eV higher.", "Direct absorption that is under 1 per μm, but can still matter in a thick piece, begins at the least direct gap of 5.62 eV.", "Some polarisation reaches 1 per μm at 6.65 eV, and at 6.89 eV all of them do, a spread of 0.24 eV. By axis, it is first reached at 6.89 eV along a, 6.78 eV along b and 6.65 eV along c.", "Up to 13 eV, the mean ε₂, smoothed, has a peak of 3.4 at 11.1 eV.", "The onsets share the error of HSE06's gap. In our tests on crystals other than halides to which it gave 4 to 6 eV, HSE06 missed 14 measured band gaps by 0.4 eV on average, nearly always too narrow, and 28 edges of absorption by as much, either way."]}, "run_times": {"this_property": ["HSE06 single point with band energies (28 atoms, 3×3×3 k-mesh, bands at 5 k-points): 29 s on 16 vCPUs (AMD EPYC).", "r²SCAN single point with independent-particle optics, 2 runs (28 atoms, 48 k-points): 28 s (1 k-point for the optics, 46 empty bands) and 9.3 min (78 empty bands) on 4 vCPUs (AMD EPYC).", "Together these used 47 vCPU-minutes."]}}